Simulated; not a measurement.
{"formula": "LuBiO3", "space_group": "C2/c", "property": "point defect", "of": {"defect": "interstitial O"}, "method": {"name": "r²SCAN supercell at one k-point, searched from several starting structures in PBEsol, relaxed in VASP, given its energies by single points in our DFT code, corrected for its size, and set against HSE06's band edges", "program": "VASP 6.6.1 for the supercells' structures, with our DFT code for their energies, our DFT code for the band edges and the permittivity, and pydefect 0.10.1 for the correction", "known_error": "This sort of defect wasn't checked systematically, but donors' levels deeper than 0.1 eV were 0.4 eV from measured ones on average, and anion vacancies' 0.6 eV; formation energies were 0.5 eV off for Schottky and Frenkel pairs, nearly all in halides, and a like calculation of neutral oxygen vacancies was 0.8 eV off. All those tests but the oxygen vacancies' had VASP's energies for the supercells, and not our DFT code's. The cells weren't relaxed again in our DFT code, which would usually change the energies only slightly. A capture's relaxation and emission peak are more sensitive to that."}, "notes": ["Charges from +2 to −2 were calculated, in a supercell of 60 atoms whose images lie 10.3 Å apart. There, at one mean-value k-point, away from Γ, VASP relaxed 18 defect structures with PBEsol, and then, with r²SCAN, the best at each charge that the defect held. A relaxation stops, often at its first step in the second functional, once it is predicted to gain under 4 meV more in the first or 8 meV in the second, and that gain is counted. One that runs out of steps may have up to 50 meV left. The size correction (after Kumagai and Oba) uses a static permittivity of 14 to 41 by axis.", "Each charge's spin was chosen at a k-point that splits degenerate levels, and in PBEsol unless another came close there, so a higher one may be the true one. Only its likeliest places were calculated, so a lower one may have been missed. Only the nearest neighbours are listed, so longer bonds may be left out. In such a compound of Bi, HSE06's gap may be too wide as well as too narrow, and the levels' depths err with it. The edges' error also passes into the formation energies of charged states, and of those with a shallow or localised carrier.", "The remaining notes are on the crystal's structure and ground state.", "With spin–orbit coupling a gap in r²SCAN is usually too narrow, so it needn't be nearer the real one than the gap without."], "caution": "Some of these results are doubtful; see the notes after them.", "structure": {"cell": {"a": 10.25, "b": 6.096, "c": 10.459, "beta": 108.45}, "sites": [["Lu", "4c", 0.25, 0.25, 0], ["Lu", "4e", 0, 0.2497, 0.25], ["Bi", "8f", 0.1362, 0.1689, 0.6347], ["O", "8f", 0.0774, 0.1713, 0.0792], ["O", "8f", 0.1489, 0.0356, 0.8274], ["O", "8f", 0.1673, 0.4593, 0.368]], "relaxed_in": "r²SCAN", "starting_structure": "a calculated one from the Alexandria database"}, "values": {"host_band_gap_eV": 4.1, "stable_charges": [2, 0, -2], "transition_levels": [{"charges": "+2/0", "above_valence_band_eV": 0.86, "below_conduction_band_eV": 3.24}, {"charges": "0/-2", "above_valence_band_eV": 1.75, "below_conduction_band_eV": 2.35}], "formation_energy_with_fermi_level_at_valence_band_top_eV": {"+2": -0.04, "+1": 0.98, "0": 1.68, "-1": 3.78, "-2": 5.18}, "formation_energy_with_fermi_level_in_mid_gap_eV": 1.08, "growth_for_these_energies": {"favours_the_defect": "most", "chemical_potentials_from_elements_at_0_K_eV": {"O": -1.1}, "in_equilibrium_with": ["the phases into which the crystal would decompose, in its place", "O₂ gas at 1000 K and 1 bar"]}, "opposite_growth": {"chemical_potentials_from_elements_at_0_K_eV": {"O": -2.14}, "in_equilibrium_with": ["the phases into which the crystal would decompose, in its place", "elemental Bi", "solid Bi₂O₃ from the Materials Project"], "adds_to_formation_energy_eV": 1.04}, "capture_of_a_carrier": {"charge_before": -1, "captures": "hole", "zero_phonon_line_eV": 2.1, "relaxation_energy_eV": 1.63, "mean_phonon_energy_meV": 16, "huang_rhys_factor": 99.9, "classical_barrier_to_nonradiative_capture_eV": 0.04, "emission_peak_if_radiative_eV": null, "emission_width_at_300_K_eV": null}}, "ground_state": {"method": "r²SCAN", "program": "our DFT code", "energy_above_hull_meV_per_atom": 31, "magnetic_order": "none"}, "notes_on_the_results": {"notes": ["Aligned by the mean electrostatic potential, HSE06's valence-band top lies 0.59 eV below r²SCAN's, and its conduction-band bottom 0.20 eV above r²SCAN's, whose gap is 3.32 eV with the supercell's settings. These values leave out spin–orbit coupling, which narrows the ground state's gap by 0.31 eV. Unless it is said below, a deep level stays put while those edges move, so its depth changes by that edge's shift.", "The formation energies and levels are from single points in our DFT code with r²SCAN, at the same k-point, on the structures that VASP relaxed: the perfect cell's and the defect's at charges of +2, +1, 0, −1 and −2. The elements' energies are our DFT code's too, as the chemical potentials are. The structures, the spins, the orbitals that decide which states count and the relaxation that follows a capture are VASP's. So are r²SCAN's own gap and band edges above, and the energy by which the perfect crystal traps a carrier, which therefore compares only roughly with the energies here.", "The level (+2/0) takes more than one electron at once (negative U), and there the charge +1 lies 0.17 eV higher. The level (0/−2) takes more than one electron at once (negative U), and there the charge −1 lies 0.35 eV higher.", "At a charge of −2, it has 2 Bi at 2.18 to 2.39 Å, 2 Lu at 2.29 to 2.38 Å and 3 O at 2.51 to 2.65 Å, and 2 O atoms have moved 0.7 to 0.9 Å away from it. At a charge of 0, it has 1 O at 1.51 Å. At a charge of +2, it has 1 O at 1.47 Å, and one O atom has moved 0.9 Å off its site.", "These energies put the crystal 31 meV per atom above its competing phases of other formulas, so it is taken as level with them, which narrows the chemical potentials' range or fixes them. From its element at 0 K, whatever else that would form, it costs 1.10 eV less.", "At a charge of −1 the defect can capture a hole from the valence-band top, which frees 2.10 eV. The atoms then move, by 4.8 amu^½ Å in mass-weighted distance, and give 1.63 eV to phonons, so the emission peaks at 0.48 eV. Of that relaxation, 0.27 eV is the correction for the cell's size, mostly for the ions' polarisation beyond it. The motion and its forces are only those within the cell. By the forces that set off that motion, the phonons' mean energy is 16 meV, and so the Huang–Rhys factor is 100. That makes the band 0.38 eV wide at half its height in the cold, and 0.69 eV at 300 K. The two states' parabolas cross 0.04 eV up, which is the classical barrier to capture without light. Any error in HSE06's gap passes into these energies. This capture is at the level (0/−1), 2.10 eV above the valence-band top and 2.00 eV below the conduction-band bottom. That isn't among the levels above, since the state at a charge of −1 misses being stable by 0.35 eV where it comes nearest. In that state, with one unpaired electron and 87% of the atoms' spin on two O, it has 1 O at 2.14 Å, 2 Lu at 2.25 to 2.28 Å and 2 Bi at 2.53 to 2.57 Å, and one O atom has moved 0.8 Å away from it. Stiff modes rule the phonons' mean energy, so the Huang–Rhys factor is a lower bound. By these energies so much of what the capture frees goes to phonons that it would hardly give light, so its peak and width are only for information. The hole is taken from its band's edge, though by this method it first traps itself in this crystal, by 0.51 eV, which would lower the zero-phonon line by as much. In our tests in GaN, this method's emission peaks were 0.15 to 0.9 eV too low.", "At a charge of +2 at least one starting structure didn't settle, or rearranged the whole cell, and is left out.", "O₂ is taken as no richer than at 1000 K and 1 bar, and all else is at 0 K. With the Fermi level less than 0.02 eV above the valence-band top, or less than 1.51 eV below the conduction-band bottom, its energy is below zero, so it would form until it had pushed the Fermi level back.", "The remaining notes are on the crystal's structure and ground state.", "The crystal's relaxation began in space group Cc with 20 atoms in the primitive cell, and ended within 0.03 Å of the higher symmetry of space group C2/c.", "Without spin–orbit coupling, a wide gap in r²SCAN of an oxide of Bi is typically within about 10% of the measured edge of absorption."]}, "run_times": {"this_property": ["Our DFT code, r²SCAN single point (20 atoms, 32 k-points): 19 s on 4 vCPUs (Intel Xeon).", "Our DFT code, r²SCAN single point (20 atoms, 120 k-points): 14 s on 16 vCPUs (AMD EPYC).", "Our DFT code, HSE06 single point with band energies (20 atoms, 18 k-points, bands at 4 k-points): 99 s on 16 vCPUs (AMD EPYC).", "Our DFT code, r²SCAN single point with band energies (20 atoms, 64 k-points, bands at 4 k-points): 33 s on 4 vCPUs (Intel Xeon).", "Our DFT code, r²SCAN DFPT Γ-point phonons, permittivity and Born charges with their ground state (20 atoms, 32 k-points, further k-points of its own for the field's response): 71 s on 16 vCPUs (AMD EPYC).", "Our DFT code, r²SCAN DFPT Γ-point phonons with their ground state (20 atoms, 108 k-points): 2.6 min on 16 vCPUs (AMD EPYC).", "pydefect, finite-size charge corrections, 21 runs: 2 to 4 s each on 4 vCPUs, summing to 44 s.", "Our DFT code, r²SCAN single point, 6 runs (1 k-point): from 25 s (61 atoms, charged cell) to 50 s (61 atoms, spin-polarised, charged cell) on 4 vCPUs (Intel Xeon), summing to 3.4 min.", "Its runs, timed or not, include those on the perfect crystal, and any on an element, but not those behind its hull of competing phases."]}}